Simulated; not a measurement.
{"formula": "CrMn5Ru2", "space_group": "C2", "property": "Mössbauer parameters", "of": {"nucleus": "99Ru"}, "method": {"name": "r²SCAN", "program": "dft", "known_error": "In our tests its isomer shifts missed 11 measured ones by 0.06 mm/s on average, of a range of 1.9."}, "notes": ["The parameters are for atoms at rest. Velocities are for the γ ray of 89.4 keV. The coupling is eQVzz, for the excited level's tabulated quadrupole moment Q of +231 mb (Stone, IAEA, INDC(NDS)-0833, 2021).", "The hyperfine field rests on the calculated magnetic order, leaves out its orbital and dipolar parts, which can be as large, and isn't given as a value. In our tests on two oxides, with parallel spins, it was 0.9 and 2.9 times the measured one.", "The isomer shift is against Ru metal, from the density at the nucleus by a straight line that is fitted to the measured shifts of 11 sites. Four of those are complex ions, which we calculated in salts of our own choice. We haven't compared this nucleus's calculated couplings with measured ones.", "The gradients are those of the magnetic state, whose order, uneven filling of the orbitals or slight distortion can give a site a gradient or an asymmetry that the structure's symmetry forbids.", "Where the asymmetry is near 1, the signs and Vzz's axis say little.", "The remaining notes are on the crystal's structure and ground state.", "r²SCAN puts the magnetic metals Cr, Fe and Co too low in energy beside many of their compounds, so one that has been made can seem unstable, most of all where that element is among its competing phases.", "r²SCAN can give a metal moments that are too large, or that the real one lacks, and can choose the wrong order.", "r²SCAN's large moments on Mn made several metals' volumes over 5% too large in our tests."], "caution": "The crystal's structure or ground state is in some doubt; see the notes after the results.", "values": {"sites": {"Ru": {"isomer_shift_mm_per_s": -0.15, "quadrupole_coupling_mm_per_s": -0.19, "Vzz_1e21_V_per_m2": -2.49, "asymmetry": 0.91, "Vzz_axis": "at 77° to its shortest bond (to Mn)", "contact_hyperfine_field_T": null}}}, "structure": {"cell": {"a": 5.232, "b": 8.211, "c": 5.234, "beta": 102.51}, "sites": [["Cr", "2a", 0, 0, 0], ["Mn", "2a", 0, 0.5065, 0], ["Mn", "2b", 0, 0.0097, 0.5], ["Mn", "2b", 0, 0.495, 0.5], ["Mn", "4c", 0.2419, 0.7548, 0.2424], ["Ru", "4c", 0.2483, 0.2519, 0.2563]], "relaxed_in": "r²SCAN", "starting_structure": "a calculated one from the Alexandria database"}, "ground_state": {"method": "r²SCAN", "program": "dft", "energy_above_hull_meV_per_atom": 46, "magnetic_order": "antiferromagnetic"}, "notes_on_the_results": {"notes": ["At Ru the calculation gives a contact hyperfine field of size 30.2 T.", "By Löwdin's projections, Ru's d orbitals hold 7.65 electrons, and dxy + dx²−y² − (dxz + dyz)/2 − dz² is −0.08, with z along the axis of Vzz. These counts move charge from anions to cations, so they compare only between sites with like neighbours, and to about 0.03 electron. A positive imbalance makes Vzz more positive, but uneven p orbitals, which aren't counted, often outweigh it.", "The remaining notes are on the crystal's structure and ground state.", "The crystal's relaxation began in space group P2 with 8 atoms in the primitive cell, and didn't keep that symmetry."]}, "run_times": {"this_property": ["r²SCAN single point with electric field gradients, 2 runs (16 atoms, spin-polarised): 2.2 min (384 k-points) and 9.6 min (864 k-points) on 16 vCPUs (Intel Xeon).", "r²SCAN single point (16 atoms, 384 k-points, spin-polarised): 3.4 min on 16 vCPUs (Intel Xeon).", "Together these used 4.1 vCPU-hours."]}}